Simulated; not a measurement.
{"material": "amorphous Si₇₀Al₃₀ oxynitride with 32% N", "nominal_atomic_percent": {"Al": 11.56, "N": 19.67, "O": 41.79, "Si": 26.98}, "how_its_cells_were_made": "The learned potential PET-MAD-S 1.6 cooled 6 melts of about 100 atoms (starting temperature 3700 to 4100 K) at 82 to 91 K/ps, with its pressure corrected to DFT's, to 45% of their starting temperature, and then to 300 K in a few ps. VASP, in r²SCAN+rVV10 without spin, then relaxed each glass's atoms and volume at 0 K. Springs kept the hot anions from pairing. So fast a quench leaves more disorder than a real glass has, and the composition may really crystallise or unmix.", "cell": "Number 4 of 6. One cell's values scatter about the glass's.", "atoms_in_the_cell": {"Al": 12, "N": 20, "O": 42, "Si": 27}, "structure": {"method": "A learned potential's quench, last relaxed in r²SCAN+rVV10 by our DFT code.", "cubic_cell_side_angstrom": 10.588, "positions_angstrom": {"Al": [[9.79, 6.59, 8.67], [6.46, 9.34, 7.63], [7.61, 7.84, 10.43], [2.73, 1.76, 1.58], [7.59, 2.32, 5.27], [2.08, 5.15, 8.14], [3.16, 4.18, 5.39], [0.65, 10.57, 3.71], [1.11, 0.01, 8.61], [9.96, 6.2, 1.25], [4.17, 7.24, 6.61], [5.12, 0.37, 0.11]], "N": [[3.39, 7.91, 5.09], [1.65, 3.88, 4.25], [4.95, 4.51, 0.64], [8.03, 9.24, 0.92], [8.61, 5.44, 2.39], [3.04, 8.33, 10.29], [8.95, 2.79, 1.48], [4.92, 8.35, 7.84], [0.94, 9.97, 10.34], [10.11, 10.37, 2.3], [6.76, 1.15, 0.12], [6.65, 3.27, 2.17], [0.63, 1.14, 5.17], [4.09, 0.15, 9.19], [2.95, 3.82, 1.89], [8.54, 0.89, 5.74], [0.79, 7.51, 5.97], [0.67, 7.64, 8.9], [0.46, 4.63, 1.5], [5.8, 1.86, 5.3]], "O": [[9.5, 9.09, 5.19], [9.29, 0.69, 10.3], [3.29, 2.25, 5.09], [1.72, 9.08, 3.81], [6.46, 6.58, 10.48], [10.0, 2.69, 7.12], [7.49, 9.27, 9.15], [5.38, 9.24, 0.45], [6.27, 0.46, 7.67], [3.6, 0.17, 1.22], [9.0, 7.41, 7.36], [4.44, 5.65, 5.75], [8.35, 3.47, 4.27], [0.83, 1.83, 0.86], [0.63, 7.46, 1.04], [3.83, 8.44, 2.48], [2.56, 4.9, 9.76], [0.28, 5.15, 8.1], [7.05, 9.06, 6.01], [5.9, 5.0, 8.5], [10.15, 3.35, 9.74], [4.15, 10.49, 4.23], [10.37, 0.04, 7.54], [4.92, 4.45, 3.78], [9.06, 6.46, 4.95], [6.81, 5.02, 5.97], [8.91, 7.87, 2.86], [7.05, 2.86, 7.17], [7.3, 3.84, 10.22], [4.49, 2.41, 7.83], [3.43, 2.43, 10.37], [1.91, 1.25, 3.11], [2.73, 6.73, 7.55], [1.7, 6.29, 3.44], [8.54, 4.75, 8.02], [7.68, 10.04, 3.59], [2.31, 9.32, 7.81], [4.49, 2.07, 2.74], [1.91, 1.55, 8.37], [6.6, 6.54, 3.94], [9.05, 6.66, 10.28], [2.56, 4.08, 6.95]], "Si": [[4.54, 1.48, 4.29], [1.52, 7.86, 7.5], [5.76, 1.78, 7.03], [4.99, 3.71, 2.26], [8.67, 9.43, 2.42], [3.47, 9.09, 3.91], [3.88, 9.06, 0.99], [10.55, 0.32, 0.72], [10.06, 1.16, 6.44], [8.09, 9.96, 5.18], [8.24, 6.56, 3.56], [3.76, 9.11, 8.83], [3.43, 1.63, 8.83], [3.37, 4.1, 0.24], [7.87, 10.45, 10.35], [1.26, 8.28, 10.39], [7.38, 2.62, 0.74], [1.69, 2.21, 4.47], [10.42, 3.22, 0.76], [9.64, 7.61, 5.91], [5.77, 5.45, 4.8], [8.22, 3.81, 2.69], [1.8, 7.47, 4.57], [6.19, 5.04, 10.16], [7.03, 4.47, 7.48], [9.91, 3.82, 8.23], [1.63, 4.69, 2.75]]}}, "density": {"method": "The volume that VASP's r²SCAN+rVV10 gave after the learned potential's quench.", "known_error": "It was 4% from the measured density (root mean square) in 45 oxide glasses and dense films.", "g_per_cm3": 2.85}, "thermal_conductivity": {"method": "Calculated by the harmonic theory of Allen and Feldman, in r²SCAN+rVV10 without spin, by our plane-wave PAW DFT code. That relaxed the cell's atoms again at its volume, to 0.003 eV/Å, and found its force constants by perturbation theory, at 500 eV and Γ. They were interpolated to 4×4×4 wavevectors, with the long-ranged forces of the Born charges. A mode's diffusivity sums its couplings to the others by the heat flux, and we gave that sum's delta function a Gaussian's standard deviation of 1.6 meV, which is four spacings of the lower half of the modes. The modes have Bose–Einstein statistics, and the structure is frozen at every temperature. Anharmonicity, the long free paths of sound waves, any electrons' heat and a film's interfaces are left out.", "known_error": "It usually reads low, and it failed its check on films. For about 55 bulk oxide glasses at room temperature, it gave a median 0.8 of the measured value, and 0.65 to 1.1 for eight in ten. About a quarter of those were measured as diffusivities, which we multiplied by our own heat capacities. For 19 oxide and nitride films the median was 0.8 too, but that range was 0.5 to 1.6, and it predicted the changes between one laboratory's films no better than assuming none. In–Zn and In–Ga–Zn oxides read 0.45 to 0.75, and no oxide of Hf or Zr could be checked. Other temperatures are nearly unchecked, and the cold values can be much lower still, as Si₃N₄'s was at 100 K.", "at_300_k_w_per_m_k": 1.2, "along_x_y_and_z_at_300_k_w_per_m_k": [1.09, 1.16, 1.33], "by_temperature_w_per_m_k": {"100 K": 0.477, "150 K": 0.741, "200 K": 0.939, "250 K": 1.09, "300 K": 1.2, "400 K": 1.34, "500 K": 1.43, "600 K": 1.49}}, "dielectric_response": {"method": "Perturbation theory in r²SCAN+rVV10 by our DFT code, on a shifted 2×2×2 mesh, with the ions' part from the harmonic modes at Γ. One soft mode can dominate that part in a cell.", "known_error": "These weren't themselves checked against measurements. In 356 oxide cells both constants were a median 2% above those of a method in VASP, whose static constant erred by about 25% against measured oxides. That one was 1.6 to 1.8 times too high for five of nine films with much La or Zr, and only 0.4 to 0.6 of the four highest measured constants, those of Nb₂O₅, SrTa₂O₆, LaLuO₃ and a bismuth borate.", "electronic_dielectric_constant": 2.98, "static_dielectric_constant": 6.81, "mean_born_charges_e": {"Al": 2.8, "N": -2.14, "O": -1.85, "Si": 3.21}}, "run_times": ["r²SCAN+rVV10 relaxation, perturbation theory with a field and Allen–Feldman sums in our DFT code (101 atoms): 484 s on 16 vCPUs (AMD EPYC)."]}